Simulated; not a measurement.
{"formula": "CaCu3O4", "space_group": "Pm-3n", "property": "band gap and magnetic moments under pressure", "method": {"name": "r²SCAN, from cells of slightly less and more volume with the shape and atoms relaxed, at 0 K", "program": "dft", "known_error": "In our tests of r²SCAN on nine mostly stiff crystals without moments, the gap's dE/d ln V was on average 1.0 eV from the measured one and its dE/dP 7 meV per GPa, though a soft crystal's error per GPa can be many times that, and those tests say nothing of a magnet's slopes."}, "notes": ["The remaining notes are on the crystal's structure and ground state.", "r²SCAN can choose the wrong magnetic order, or give one to a crystal that really has none."], "caution": "Some of these results are doubtful; see the notes after them.", "values": {"gap_slope_with_pressure_meV_per_GPa": -2.9, "gap_slope_with_log_volume_eV": 0.48, "least_direct_gap_slope_with_log_volume_eV": 0.08, "log_moment_slope_with_log_volume": 0.25, "hydrostatic_bulk_modulus_GPa": 168}, "structure": {"cell": {"a": 5.544}, "sites": [["Ca", "2a", 0, 0, 0], ["Cu", "6c", 0.25, 0, 0.5], ["O", "8e", 0.25, 0.25, 0.25]], "relaxed_in": "r²SCAN", "starting_structure": "a calculated one from the Materials Project"}, "ground_state": {"method": "r²SCAN", "program": "dft", "energy_above_hull_meV_per_atom": 0, "band_gap_eV": 0.2, "magnetic_order": "antiferromagnetic"}, "notes_on_the_results": {"notes": ["With 1% less and more volume (steps of 0.01 in ln V), and the shape and atoms relaxed, in the same magnetic order, the pressure changes by +1.72 and −1.65 GPa, which is a bulk modulus of 168 GPa.", "The r²SCAN gap changes by −5 meV when squeezed and by +5 meV when stretched, so dE/d ln V is 0.48 eV and dE/dP is −2.9 meV per GPa.", "The least direct gap changes by −1 meV when squeezed and by +1 meV when stretched, so its dE/d ln V is 0.08 eV and its dE/dP is −0.5 meV per GPa.", "The integral of the spin density's size, which is 0.27 μB per atom, changes by −0.26% when squeezed and by +0.25% when stretched, so d ln m/d ln V is 0.25.", "A slope of under 1 eV in the volume is within the method's error, so even its sign is unsure.", "The remaining notes are on the crystal's structure and ground state.", "In its magnetic order, a distortion strains the crystal by up to 0.2% and shifts atoms by up to 0.03 Å, which is averaged out in the structure that is given.", "Without a U, the gap in r²SCAN of a compound with moments on an open d shell can be several times too narrow."]}, "run_times": {"this_property": ["r²SCAN relaxation in a fixed cell, 5 runs (32 atoms, 128 k-points, spin-polarised): from 46 s (1 step) to 4.4 min (3 steps) on 16 vCPUs, summing to 12 min.", "r²SCAN single point with band energies, 3 runs (32 atoms, 128 k-points, bands at 68 k-points, spin-polarised): 51 s to 2.0 min each on 16 vCPUs, summing to 4.0 min.", "Together these used 4.2 vCPU-hours."]}}